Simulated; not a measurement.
{"formula": "Li3TlTiS4", "space_group": "P-43m", "property": "band gap", "method": {"name": "HSE06, without phonons or spin–orbit coupling, but for the values that name the coupling", "program": "dft", "known_error": "In our tests on 56 compounds of Tl, Pb or Bi, HSE06 without spin–orbit coupling missed the measured gap by 0.5 eV on average, and was usually too wide."}, "notes": ["The change that spin–orbit coupling makes to the gap is from HSE06 made self-consistent with it.", "In our tests on 16 gaps under 4 eV, HSE06 with the coupling was 0.2 eV narrower than measured on average, and it can be 1 eV narrower in an ionic crystal."], "values": {"band_gap_eV": 3.6, "gap_type": "direct", "valence_top_at": "X", "conduction_bottom_at": "X", "least_direct_gap_eV": 3.6, "band_gap_with_spin_orbit_eV": 3.43, "least_direct_gap_with_spin_orbit_eV": 3.43}, "structure": {"cell": {"a": 6.075}, "sites": [["Li", "3c", 0, 0.5, 0.5], ["Tl", "1a", 0, 0, 0], ["Ti", "1b", 0.5, 0.5, 0.5], ["S", "4e", 0.2869, 0.2869, 0.2869]], "relaxed_in": "r²SCAN+rVV10", "starting_structure": "a calculated one, made by putting other elements into a structure from the Materials Project or the Crystallography Open Database and relaxing it with the learned potential PET-OMat"}, "ground_state": {"method": "r²SCAN+rVV10", "program": "dft", "energy_above_hull_meV_per_atom": 75, "band_gap_eV": 2.91, "band_gap_with_spin_orbit_eV": 2.79, "magnetic_order": "none"}, "run_times": {"this_property": ["HSE06 single point with band energies, 2 runs (9 atoms, 54 k-points): 11 s (bands at 1 k-point) and 12 s (bands at 2 k-points) on 16 vCPUs (AMD EPYC).", "HSE06 single point with band energies (9 atoms, 3×3×3 k-mesh, bands at 2 k-points): 10 s on 16 vCPUs (Intel Xeon).", "HSE06+SOC single point with band energies (9 atoms, 3×3×3 k-mesh, bands at 2 k-points): 52 s on 16 vCPUs (Intel Xeon).", "Together these used 23 vCPU-minutes."]}}